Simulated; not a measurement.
{"series": "NH3* → NH2* + H* on TaSi₂(10-12)", "what_changes": "the layer that covers the face", "about": "These values are gathered from the members' own records, and the series may have further members that aren't given here. A pair of members is compared in the methods that have both. The methods disagree on it if two put it in opposite orders, each by more than any stated margin, and it's otherwise too close to tell if one is within that margin. Signs are counted likewise. A percentage is null where the mean size is within the margin. Agreement between methods doesn't show that they're right.", "quantities": [{"quantity": "the top above the free molecule, in eV", "methods_and_checks": ["Plane-wave PAW DFT. rev-vdW-DF2 made the structures and vibrations, from starts that learned potentials proposed, and r²SCAN+rVV10, optB88-vdW and RPBE are single points on those structures. optB88-vdW is close kin to rev-vdW-DF2, so their agreement shows little. RPBE has no dispersion, so it binds large fragments too weakly, to the slab and to each other. A star marks what is adsorbed. Energies are electronic, with no zero-point energy unless they say so. PET-MAD ran with D3 dispersion. A covered cell keeps its whole layer, and no barrier to getting through that is counted. Against 15 barriers of small molecules on Ru, Rh, Ir and NiAl, derived from measurements (three are those of functionals that match molecular beams, one of them RPBE), the mean absolute error was 0.41 eV (46% of the mean size) in rev-vdW-DF2, 0.50 (55%) in r²SCAN+rVV10, 0.35 (39%) in optB88-vdW and 0.16 (18%) in RPBE. On average rev-vdW-DF2 put the 7 from the gas 0.56 eV (77%) too low, the 5 splittings on the surface 0.29 eV (31%) too low and the 3 recombinations 0.28 eV (22%) too high. In rev-vdW-DF2, 29 differences between them of over 0.2 eV (0.87 on average) were 58% off, and 86% had the right sign. So rev-vdW-DF2 missed our pass mark (0.2 eV and 25%, with differences under 50% off and 85% right in sign). RPBE met it. Trends between faces are barely tested. No measured case had a halogen, a precursor or a large ligand, or was on Mo or a silicide. That check is of clean faces. Among spectators only two values were checked, water's binding among O on Ru and CO's barrier to burning among O on Rh (with 0.44 of a layer, against the measured 0.5), and the mean absolute error was 0.18 eV (20% of the mean size) in rev-vdW-DF2, 0.33 (37%) in r²SCAN+rVV10, 0.18 (21%) in optB88-vdW and 0.27 (30%) in RPBE. These are too few for a pass."], "members": [{"member": "none", "rev-vdW-DF2": 0.16, "r²SCAN+rVV10": 0.07, "optB88-vdW": 0.2, "RPBE": 0.67}, {"member": "N*, 12 in the cell, or 7.9 a nm²", "note": "Its own record lists doubts. ", "r²SCAN+rVV10": -0.35, "optB88-vdW": -0.08, "RPBE": 0.35}]}]}